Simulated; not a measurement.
{"title": "Selective deposition: the packing of a layer of MeSH [methanethiol] on bare Cu(111)", "series": [{"series": "Selective deposition: a layer of MeSH [methanethiol] on each surface", "what_changes": "the surface"}, {"series": "Selective deposition: a layer of each inhibitor on bare Cu(111)", "what_changes": "the inhibitor"}], "layer": "a layer of CH₃S from MeSH, held by S–Cu bonds", "equation": "MeSH → CH₃S* + ½ H₂", "notation": "A star marks what is bound to the surface.", "method": {"slab": "The slab was cut from the bulk crystal, with 4 atomic layers. The lowest 2 are held at the bulk's places. Its pattern was then repeated in a wider cell. For this record DFT relaxed all but the 54 held atoms of the slab's 108 (Cu₁₀₈), in a periodic cell of 13.08 by 13.08 Å at 120° (1.48 nm²) that is 22.5 Å high.", "dft": "Plane-wave PAW DFT, with a cutoff of 510 eV (around which the plane waves fade out), a 2×2 mesh of k-points shifted from Γ by 0.5 and 0.5 of a step, Gaussian smearing of 0.2 eV and a dipole correction. Each gas is one molecule in a box, at the same cutoff. Structures were converged on r²SCAN+rVV10's own forces, nearly always to 0.04 eV/Å, and to 0.1 unless a doubt says otherwise, by our optimiser, in which a learned potential only chooses the next point. Each energy is then a single point with a search for lower electronic states, magnetic ones included. The values in optB88-vdW, rev-vdW-DF2 and RPBE are such single points on r²SCAN+rVV10's structures, and not those methods' own minima or saddles. RPBE has no dispersion term, so can put a state that dispersion binds, as it does a large adsorbed molecule, far too high.", "form": "Its form is the product of a first reaction on the clean face: scission of its S–H bond. The hydrogen that it leaves on the face is taken to go as H₂, with no barrier calculated. The fragment may well go on to lose more, which this layer leaves out.", "search": "Molecules were added one at a time, from 981 starts in all, which the potential PET-MAD (PET-MAD-S 1.6, learned from r²SCAN without spin), with D3(BJ) added, relaxed and ranked. The molecules could change their sites, and evenly spaced starts were tried too. The best were also annealed from 450 K with a second learned potential. At each listed coverage DFT took a few steps from the best few of each search, and relaxed the lowest. A lower packing may exist."}, "known_errors": ["This method's transition states missed our check against measurements: r²SCAN+rVV10 put 18 of 19, mostly of small molecules on silicon and metals, lower against the gas than experiments do, and was off by 0.38 eV on average (76% of their mean size, or 3.7 decades in a rate at 250 °C), and rev-vdW-DF2 by 0.30 eV (59%). A second check judged r²SCAN+rVV10's mean errors by pass marks that we fixed beforehand. Its measurements are mostly of small molecules, and its desorptions mostly of weakly bound ones, near 200 K. The 55 free-energy barriers to desorption from metals were 22% off, mostly too high, which passes, but is no better than guessing one value for all (rev-vdW-DF2 was 30% off, mostly too low, and misses). Without Au and Ag r²SCAN+rVV10's error is 32%, which would miss. The 31 on bare oxides and graphite were 18% off, which passes (rev-vdW-DF2 was 29% off, and misses). The 20 prefactors of desorption were 1.5 decades off, mostly too high, which only just passes, but is no better than guessing one value for all. The 16 free-energy barriers to a first reaction on metals were 26% off, mostly too low, which misses (rev-vdW-DF2 was 26% off, mostly too low, and misses). The 14 free-energy barriers to a layer's decomposition on metals were 51% off, mostly too high, which misses, and is no better than guessing one value for all (rev-vdW-DF2 was 50% off, and misses). The worst was four times too high, in a perfect layer that left its fragments no free site, and 3 more layers gave no value. The 10 chances that a precursor reacts at a collision were 4.2 decades off, too high in 8, which misses, and is no better than guessing one value for all (rev-vdW-DF2 was 4.0 decades off, too high in 8, and misses). About half of those references are our estimates from the dose that saturates a face, whereas the calculation is for its best site. The 12 chances that H₂ or CH₄ reacts at a collision with a metal were 1.6 decades off, too high in 12, which passes (rev-vdW-DF2 was 1.0 decades off, too high in 10, and passes). The 43 full layers' densities were 27% off, which misses. On metals the outcome was right for 42 of 43 molecules that react on heating, and 18 of 27 that leave whole, which misses. Another 5 of its slowest cases hadn't ended. No rate was checked for a precursor of Mo, Ru or Hf, on a native oxide, or for any precursor on a layer.", "Of 30 random early layers that were searched again, twice as hard and from another seed, 28 (nine on conductors) were compared in r²SCAN+rVV10, as the other two had since been given another form. The full layer's count changed in 10 (36%), by one molecule in seven and by two in three, so its density is rough. At the same coverage the mean energy of adding moved by 0.05 eV on average (4% of its mean size), either way. The first molecule's moved by over 0.1 eV in five, and by 0.69 eV (32%) at most.", "Every molecule takes one form, that of the first on the clean face, and counts only if it lies about as close to the face as that. Later reactions, such as further bonds to the face or cross-links, are left out, as are the barriers to adding each molecule. The cell holds a whole number of molecules, so the density comes in steps of 0.67 per nm². A real layer has disorder and gaps that so small a cell can't show.", "Energies are electronic ones, extrapolated to no smearing, with no zero-point, thermal or entropy terms and no spin–orbit coupling. They hold for this slab and coverage, and the slab's size wasn't varied for this case.", "These are calculated steps on ideal slabs, and no forecast of whether or where a film grows, even where the methods agree. A rule that we built on such steps called 22 of 50 published cases of selective deposition rightly (44%), where always saying “no selectivity” gets 25."], "coverages": {"about": "An energy of adding is the equation's, for each molecule that was added since the row before, and is negative where that is favourable. Heights are those of each molecule's top atom above the clean face's four highest heavy atoms. The hidden share and the widest opening (a circle's diameter) are of the molecules' van der Waals spheres, seen from straight above. The spacing is the mean distance to the nearest molecule's foot. Charges are Bader's, for each molecule's largest fragment. All but the energies are r²SCAN+rVV10's.", "in_order": [{"molecules": 0, "per_nm2": 0.0, "dipole_e_Å": 0.01, "work_function_eV": 4.94}, {"molecules": 1, "per_nm2": 0.7, "energy_of_adding_eV": {"r²SCAN+rVV10": -1.26, "rev-vdW-DF2": -0.99, "optB88-vdW": -0.99, "RPBE": -0.29}, "bonds_to_the_face": {"S–Cu": {"for_each_molecule": 3.0, "mean_Å": 2.4}}, "heights_Å": [3.9], "spacing_Å": 13.1, "hidden_share": 0.12, "widest_opening_Å": 10.4, "charge_e": -0.35, "dipole_e_Å": 0.27, "work_function_eV": 4.62}, {"molecules": 2, "per_nm2": 1.3, "bonds_to_the_face": {"S–Cu": {"for_each_molecule": 2.0, "mean_Å": 2.25}}, "heights_Å": [4.0, 4.0], "spacing_Å": 4.4, "hidden_share": 0.24, "widest_opening_Å": 8.1, "charge_e": -0.36, "dipole_e_Å": 0.41, "work_function_eV": 4.46}, {"molecules": 3, "per_nm2": 2.0, "bonds_to_the_face": {"S–Cu": {"for_each_molecule": 2.0, "mean_Å": 2.25}}, "heights_Å": [4.0, 4.0, 4.0], "spacing_Å": 4.4, "hidden_share": 0.35, "widest_opening_Å": 6.5, "charge_e": -0.36, "dipole_e_Å": 0.57, "work_function_eV": 4.28}, {"molecules": 4, "per_nm2": 2.7, "bonds_to_the_face": {"S–Cu": {"for_each_molecule": 2.0, "mean_Å": 2.25}}, "heights_Å": [3.9, 4.0, 4.0, 4.0], "spacing_Å": 4.5, "hidden_share": 0.47, "widest_opening_Å": 6.5, "charge_e": -0.37, "dipole_e_Å": 0.71, "work_function_eV": 4.09}, {"molecules": 5, "per_nm2": 3.4, "bonds_to_the_face": {"S–Cu": {"for_each_molecule": 2.0, "mean_Å": 2.25}}, "heights_Å": [3.9, 3.9, 4.0, 4.0, 4.0], "spacing_Å": 4.4, "hidden_share": 0.57, "widest_opening_Å": 6.1, "charge_e": -0.38, "dipole_e_Å": 0.8, "work_function_eV": 3.98}, {"molecules": 6, "per_nm2": 4.0, "bonds_to_the_face": {"S–Cu": {"for_each_molecule": 2.5, "mean_Å": 2.31}}, "heights_Å": [3.7, 3.7, 3.7, 4.0, 4.0, 4.0], "spacing_Å": 4.4, "hidden_share": 0.69, "widest_opening_Å": 2.6, "charge_e": -0.39, "dipole_e_Å": 1.0, "work_function_eV": 3.72}, {"molecules": 7, "per_nm2": 4.7, "bonds_to_the_face": {"S–Cu": {"for_each_molecule": 2.3, "mean_Å": 2.3}}, "heights_Å": [3.6, 3.8, 3.8, 3.9, 4.0, 4.0, 4.0], "spacing_Å": 4.1, "hidden_share": 0.82, "widest_opening_Å": 2.3, "charge_e": -0.38, "dipole_e_Å": 1.0, "work_function_eV": 3.72}, {"molecules": 8, "per_nm2": 5.4, "bonds_to_the_face": {"S–Cu": {"for_each_molecule": 2.6, "mean_Å": 2.31}}, "heights_Å": [4.0, 4.0, 4.0, 4.0, 4.1, 4.1, 4.1, 4.2], "spacing_Å": 4.0, "hidden_share": 0.87, "widest_opening_Å": 2.9, "charge_e": -0.4, "dipole_e_Å": 1.22, "work_function_eV": 3.45}, {"molecules": 9, "per_nm2": 6.1, "is": "the full layer", "bonds_to_the_face": {"S–Cu": {"for_each_molecule": 2.7, "mean_Å": 2.31}}, "heights_Å": [4.0, 4.0, 4.0, 4.1, 4.1, 4.1, 4.1, 4.1, 4.1], "spacing_Å": 3.9, "hidden_share": 0.96, "widest_opening_Å": 0.6, "charge_e": -0.4, "dipole_e_Å": 1.32, "work_function_eV": 3.33}, {"molecules": 10, "per_nm2": 6.7, "is": "one more than the full layer", "bonds_to_the_face": {"S–Cu": {"for_each_molecule": 2.9, "mean_Å": 2.32}}, "heights_Å": [3.9, 4.0, 4.0, 4.1, 4.1, 4.1, 4.1, 4.2, 4.2, 4.2], "spacing_Å": 3.6, "hidden_share": 0.95, "widest_opening_Å": 0.9, "charge_e": -0.41, "dipole_e_Å": 1.43, "work_function_eV": 3.19}]}, "full_layer": {"criterion": "By our own criterion the layer is full once further molecules would each gain over 0.9 eV less than the first, on average. That is, roughly and within bounds of our own, how much more weakly a molecule could bind and still be taken up and stay at 200 °C.", "molecules": 9, "per_nm2": 6.1, "count_by_each_method_among_the_listed_coverages": {"r²SCAN+rVV10": 9, "rev-vdW-DF2": 9, "optB88-vdW": 9, "RPBE": 9}}, "values": [{"quantity": "the energy of adding the first molecule", "eV": {"r²SCAN+rVV10": -1.26, "rev-vdW-DF2": -0.99, "optB88-vdW": -0.99, "RPBE": -0.29}, "agreement": "The slab's 3 methods with dispersion agree on the sign, and span 0.27 eV, or 21% of r²SCAN+rVV10's value. RPBE, without dispersion, has the same sign as r²SCAN+rVV10."}, {"quantity": "the mean energy of adding a molecule, up to the full layer", "eV": {"r²SCAN+rVV10": -1.28, "rev-vdW-DF2": -1.02, "optB88-vdW": -1.04, "RPBE": -0.17}, "agreement": "The slab's 3 methods with dispersion agree on the sign, and span 0.26 eV, or 20% of r²SCAN+rVV10's value. RPBE, without dispersion, has the same sign as r²SCAN+rVV10."}], "notes": ["On a 3×3 mesh of k-points, r²SCAN+rVV10 moves the first molecule's energy by -0.01 eV (1%).", "On a 3×3 mesh of k-points, r²SCAN+rVV10 moves the full layer's mean energy by +0.00 eV (0%)."], "structure": {"about": "The full layer as r²SCAN+rVV10 relaxed it, in Å, without the hydrogens on carbon. The vacuum lies along +z.", "cell_in_the_plane": [[13.08, 0.0], [-6.54, 11.33]], "molecules": ["C 4.07 1.56 15.45; S 4.29 2.53 13.91", "C 1.90 5.33 15.45; S 2.11 6.31 13.91", "C -0.30 9.12 15.45; S -0.07 10.08 13.90", "C 7.54 2.45 15.21; S 8.89 2.50 13.97", "C 5.36 6.22 15.21; S 6.71 6.28 13.97", "C 3.17 10.01 15.21; S 4.53 10.05 13.97", "C -0.87 2.47 15.11; S 0.63 2.46 14.05", "C -3.05 6.25 15.11; S -1.55 6.23 14.05", "C -5.23 10.03 15.11; S -3.73 10.01 14.05"], "atoms_of_the_face_that_they_are_bonded_to": "Cu -1.52 5.00 12.17; Cu 0.68 3.78 12.20; Cu 2.92 5.04 12.17; Cu 0.66 1.23 12.17; Cu 2.88 2.50 12.14; Cu 5.14 3.79 12.09; Cu 7.27 5.00 12.15; Cu 2.86 0.00 12.20; Cu 5.11 1.26 12.17; Cu 7.30 2.50 12.14; Cu 9.42 3.81 12.16; Cu -3.70 8.78 12.17; Cu -1.48 10.06 12.14; Cu 7.32 0.01 12.09; Cu 9.45 1.22 12.15; Cu -1.50 7.56 12.20; Cu 0.75 8.81 12.17; Cu 2.94 10.05 12.14; Cu 11.60 0.03 12.16; Cu 0.70 6.28 12.14; Cu 2.96 7.56 12.09; Cu 5.09 8.77 12.15; Cu 5.13 6.27 12.14; Cu 7.24 7.58 12.16"}, "run_times": ["search for a layer's packing with the learned potential PET-MAD and D3(BJ), 13 runs (113 to 173 atoms): 243 to 1,194 s each on 32 vCPUs (AMD EPYC, Intel Xeon).", "r²SCAN+rVV10 relaxation, with the learned potential PET-MAD choosing the steps, 3 runs (108 to 148 atoms): 70 to 597 s each on 16 vCPUs (AMD EPYC, Intel Xeon).", "r²SCAN+rVV10 single point, with a search for lower electronic states, 15 runs (108 to 168 atoms): 754 to 1,197 s each on 16 vCPUs (AMD EPYC).", "anneals by molecular dynamics, and relaxations with a learned potential, and not DFT, 12 runs (113 to 168 atoms): 147 to 245 s each on one shared H100.", "r²SCAN+rVV10 start of a relaxation, with the learned potential PET-MAD choosing the steps, 59 runs (113 to 168 atoms): 122 to 456 s each on 16 vCPUs (AMD EPYC, Intel Xeon).", "r²SCAN+rVV10 relaxation of a molecule in the DFT code, with the learned potential PET-MAD choosing the steps, 2 runs (2 to 6 atoms): 13 to 22 s each on 8 vCPUs (AMD EPYC).", "r²SCAN+rVV10 single point of a molecule in the DFT code, with a search for lower electronic states, 2 runs (2 to 6 atoms): 14 to 26 s each on 8 vCPUs (AMD EPYC).", "search for a layer's weakest molecule with the learned potential PET-MAD and D3(BJ) (153 atoms): 70 s on 16 vCPUs (Intel Xeon).", "rev-vdW-DF2 single point, with a search for lower electronic states, 11 runs (108 to 158 atoms): 405 to 598 s each on 16 vCPUs (AMD EPYC).", "optB88-vdW single point, with a search for lower electronic states, 11 runs (108 to 158 atoms): 400 to 841 s each on 16 vCPUs (AMD EPYC, Intel Xeon).", "RPBE single point, with a search for lower electronic states, 11 runs (108 to 158 atoms): 393 to 542 s each on 16 vCPUs (AMD EPYC, Intel Xeon).", "rev-vdW-DF2 single point of a molecule in the DFT code, with a search for lower electronic states, 2 runs (2 to 6 atoms): 14 to 19 s each on 8 vCPUs (AMD EPYC).", "optB88-vdW single point of a molecule in the DFT code, with a search for lower electronic states, 2 runs (2 to 6 atoms): 14 to 21 s each on 8 vCPUs (AMD EPYC).", "RPBE single point of a molecule in the DFT code, with a search for lower electronic states, 2 runs (2 to 6 atoms): 7 to 10 s each on 8 vCPUs (AMD EPYC).", "r²SCAN+rVV10 single point, with a search for lower electronic states, 3 runs (108 to 153 atoms): 680 to 762 s each on 32 vCPUs (AMD EPYC)."]}